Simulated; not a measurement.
{"property": "binding energies and charge levels of a defect pair", "host": "orthorhombic Si₂N₂O", "formula": "Si2N2O", "space_group": "Cmc2_1", "defect": "C on a site of N next to C on a site of N", "symbol": "C_N–C_N", "method": "The defects' values and the gaps are calculated by DFT, and not measured. The main ones are the hybrid HSE06's, with PBE0's and r²SCAN's beside them where those were obtained. The program is the DFT code, a plane-wave PAW code, at 420 eV, with one mean-value k-point in each supercell. In every functional the cell is held at r²SCAN's lattice, and the host's sites and the distances between them are r²SCAN's. At each charge r²SCAN relaxed many starts in the small cell (sites, bonds made or broken, spins and random moves), and the best of those in the main cell. HSE06 then relaxed the best few at the charges that might be stable, with further starts where a carrier might settle on one atom. PBE0, whose gap is wider, relaxed HSE06's lowest states again. Charged cells have Kumagai and Oba's correction (Phys. Rev. B 89, 195205), by our own code, with the static permittivity. Band edges are the perfect crystal's in the same functional, a hybrid's from a coarse mesh plus r²SCAN's change to a fine one, and they aren't shifted to the measured gap. As a check of the size, r²SCAN's lowest structures were relaxed again in the large cell. There is no spin–orbit coupling, dispersion term or vibrational energy. Each run's spin is collinear and fixed. Open shells with no net spin were tried only on dangling bonds in a covalent crystal, or where some moments had turned over by themselves. Holes on separate anions were mostly tried only with parallel spins, so their net spin is undecided.", "known_error": "Against 60 measured levels of pairs, most of them in Si and none a deep one in an oxide, this method's HSE06 missed by 0.09 eV on average and by at most 0.42, so close levels or spins may be in the wrong order, and 14 of the 60 came out metastable or at or beyond a band's edge. Against 18 measured binding energies HSE06 missed by 0.21 eV on average and by at most 0.74, nearly always binding too strongly. Other functionals' values weren't checked against measurements. Levels in wide-gap oxides and nitrides are probably less sure, since they move with the share of exact exchange. The large cell moved about 95% of r²SCAN's levels and bindings by 0.09 eV or less, though it tends to move a layered host's further. Searching 61 defects again, with three times the random moves, found a lower state in HSE06 for 5 of them, by 0.2 to 0.5 eV, and at 7 of 183 stable charges.", "definitions": "The two parts are nearest neighbours of their kinds of site, and an interstitial lies beside its partner or on an atom beside it. A binding energy is the separate parts' energy less the pair's, so it's positive where they attract. At a fixed charge the parts share it in the cheapest way that their counted states allow, which may leave a hole (h⁺) or an electron (e⁻) to the crystal. At a given Fermi level each has its own stable charge, and electrons come and go at that level. A neutral defect is the lowest of its neutral state and its charged ones with their carriers given to the crystal, at the band's edge or self-trapped. Each charge has the lowest sites, shape and spin that were found for it, so a level may join states on unlike sites. Levels are thermodynamic. Stable charges, structures and unlabelled values are HSE06's. A level at or just beyond an edge is of a localised state, and may lie inside the real gap, above all where HSE06's is too narrow. Another functional's values are for the same charges, from its own valence band, and may lie outside its own gap. They're left out where no such state was obtained in it, or its lowest isn't counted. A state isn't counted if a carrier has over 30% of its weight spread on the far half of the atoms, so shallow, hydrogen-like levels are missing, and such a donor or acceptor shows as charged across the gap. Nor is one in which the host breaks down at an extreme charge, by joining its anions with more holes than the parts bring or by further atoms leaving their sites, though most that have a milder charge's shape do count, as do most pairs with v_O at +2. Such states weren't searched in full. A state's energy is its cell's less the perfect cell's, with its electrons exchanged at the valence band's top and no reservoir for its atoms. Its nearest atoms are in Å from its middle. An atom's moment is the spin in its share of the cell, which can be a neighbour's dangling bond's. A small v is a vacancy.", "notes_with_values_in_HSE06_unless_they_name_another_method": [], "band_gap_eV": {"HSE06": 6.61, "PBE0": 7.36, "r2SCAN": 5.61}, "binding_energies": {"at_fixed_charge": [{"reaction": "C_N(+1) + C_N(+1) → C_N–C_N(+2)", "binding_eV": {"HSE06": 0.94, "PBE0": 0.96, "r2SCAN": 0.34, "r2SCAN_in_the_large_cell": 0.35}}, {"reaction": "C_N(0) + C_N(0) → C_N–C_N(0)", "binding_eV": {"HSE06": -0.02, "PBE0": -0.02, "r2SCAN": -0.02, "r2SCAN_in_the_large_cell": -0.02}}, {"reaction": "C_N(-1) + C_N(0) → C_N–C_N(-1)", "binding_eV": {"HSE06": 0.18, "PBE0": 0.17, "r2SCAN": 0.22, "r2SCAN_in_the_large_cell": 0.22}}, {"reaction": "C_N(-1) + C_N(-1) → C_N–C_N(-2)", "binding_eV": {"HSE06": -0.83, "PBE0": -0.83, "r2SCAN": -0.82, "r2SCAN_in_the_large_cell": -0.83}}], "by_fermi_level_in_HSE06": [{"fermi_level": "the valence band's top", "reaction": "C_N(+1) + C_N(+1) → C_N–C_N(+2)", "binding_eV": {"HSE06": 0.94}}, {"fermi_level": "mid-gap", "reaction": "C_N(-1) + C_N(-1) → C_N–C_N(-1) + e⁻", "binding_eV": {"HSE06": -0.44}}, {"fermi_level": "the conduction band's bottom", "reaction": "C_N(-1) + C_N(-1) → C_N–C_N(-2)", "binding_eV": {"HSE06": -0.83}}], "between_neutral_defects_in_HSE06": {"binding_eV": {"HSE06": -0.02}, "with_their_carriers_in_the_crystal": []}, "further_apart_in_r2SCAN": {"charge": -2, "about": "Some pairings beyond nearest neighbours, on the nearest pair's kinds of site, each relaxed once at its spin, with no search. A negative energy means that it's bound more strongly.", "pairings": [{"sites_apart_Å": 3.88, "energy_above_the_nearest_pair_eV": {"r2SCAN": -0.42}}]}}, "stable_charges_in_HSE06": [2, 0, -1, -2], "charge_transition_levels": [{"transition": "(+2/0)", "above_valence_band_eV": {"HSE06": 0.61, "PBE0": 0.99, "r2SCAN": -0.18, "r2SCAN_in_the_large_cell": -0.17}, "below_conduction_band_in_HSE06_eV": 6.0}, {"transition": "(0/-1)", "above_valence_band_eV": {"HSE06": 2.49, "PBE0": 2.89, "r2SCAN": 1.82, "r2SCAN_in_the_large_cell": 1.84}, "below_conduction_band_in_HSE06_eV": 4.12}, {"transition": "(-1/-2)", "above_valence_band_eV": {"HSE06": 3.69, "PBE0": 4.08, "r2SCAN": 3.11, "r2SCAN_in_the_large_cell": 3.12}, "below_conduction_band_in_HSE06_eV": 2.91}], "levels_of_metastable_charges_between": [{"transition": "(+2/+1)", "above_valence_band_eV": {"HSE06": 0.84, "r2SCAN": -0.23}, "below_conduction_band_in_HSE06_eV": 5.77}, {"transition": "(+1/0)", "above_valence_band_eV": {"HSE06": 0.37, "r2SCAN": -0.12}, "below_conduction_band_in_HSE06_eV": 6.23}], "parts_alone": {"C_N": {"stable_charges_in_HSE06": [1, 0, -1], "charge_transition_levels": [{"transition": "(+1/0)", "above_valence_band_eV": {"HSE06": 0.13, "PBE0": 0.49, "r2SCAN": -0.35, "r2SCAN_in_the_large_cell": -0.35}, "below_conduction_band_in_HSE06_eV": 6.48}, {"transition": "(0/-1)", "above_valence_band_eV": {"HSE06": 2.68, "PBE0": 3.08, "r2SCAN": 2.07, "r2SCAN_in_the_large_cell": 2.07}, "below_conduction_band_in_HSE06_eV": 3.92}]}}, "states": [{"method": "HSE06", "charge": 4, "stable_for_fermi_levels_eV": null, "net_spin_μB": 0, "structure": "One Si lies between the sites, with 1 O at 1.57 Å, 2 N at 1.66 to 1.88 Å and 1 C at 1.97 Å. One C lies 0.53 Å from a 3-fold site of N, with 1 C at 1.27 Å and 2 Si at 1.98 to 2.01 Å. One C lies between the sites, with 1 C at 1.27 Å and 2 Si at 1.97 to 2.16 Å. A 4-fold site of Si is empty, 1.14 Å from the Si, 1.65 Å from the C and 1.11 Å from the C. A 3-fold site of N is empty, 1.91 Å from the Si, 2.44 Å from the C and 1.18 Å from the C. The two empty sites are 1.72 Å apart. Of the host's other atoms, these have drawn together: Si–Si from 3.04 to 2.52 Å and N–Si from 3.23 to 1.92 Å.", "energy_eV": {"HSE06": 273.536}, "of_which_Kumagai_Oba_correction_eV": 3.957}, {"method": "HSE06", "charge": 3, "stable_for_fermi_levels_eV": null, "net_spin_μB": 1, "structure": "One Si lies between the sites, with 1 O at 1.58 Å, 2 N at 1.67 to 1.92 Å, 1 C at 1.88 Å and 1 Si at 2.52 Å. One C lies 0.55 Å from a 3-fold site of N, with 1 C at 1.33 Å and 2 Si at 1.93 to 1.95 Å. One C lies between the sites, with 1 C at 1.33 Å and 2 Si at 1.88 to 1.96 Å. A 3-fold site of N is empty, 1.83 Å from the Si, 2.38 Å from the C and 1.05 Å from the C. A 4-fold site of Si is empty, 1.07 Å from the Si, 1.60 Å from the C and 1.17 Å from the C. The two empty sites are 1.72 Å apart. Of the host's other atoms, these have drawn together: Si–Si from 3.04 to 2.52 Å and N–Si from 3.23 to 1.93 Å. Its largest moments, in μB, are 0.36 on C and 0.27 on C.", "energy_eV": {"HSE06": 272.333}, "of_which_Kumagai_Oba_correction_eV": 2.281}, {"method": "HSE06", "charge": 2, "stable_for_fermi_levels_eV": [0.0, 0.61], "net_spin_μB": 0, "structure": "One C lies 0.51 Å from a 3-fold site of N, with 1 C at 1.41 Å and 3 Si at 1.89 to 1.95 Å. One C lies between the sites, with 1 C at 1.41 Å and 2 Si at 1.75 to 1.86 Å. A 3-fold site of N is empty, 2.38 Å from the C and 1.01 Å from the C. Those two atoms are 1.41 Å apart. Of the host's other atoms, these have drawn together: Si–Si from 3.04 to 2.55 Å and Si–N from 3.23 to 2.03 Å.", "energy_eV": {"HSE06": 272.245}, "of_which_Kumagai_Oba_correction_eV": 1.018, "nearest_atoms": ["C -0.18 -1.25 0.02", "C 0.11 0.13 0.08", "Si -1.06 -0.02 -1.21", "Si 0.46 0.84 1.76", "Si -0.80 -1.76 1.73", "Si 0.46 -2.82 -0.91", "Si 0.58 3.44 -1.33"], "next_state_found": {"method": "HSE06", "higher_by_eV": {"HSE06": 0.16}, "net_spin_μB": 0, "structure": "One C lies 0.38 Å from a 3-fold site of N, with 1 C at 1.40 Å and 3 Si at 1.91 to 1.99 Å. One C lies between the sites, with 1 C at 1.40 Å and 2 Si at 1.72 to 1.86 Å. A 3-fold site of N is empty, 2.55 Å from the C and 1.19 Å from the C. Those two atoms are 1.40 Å apart. Of the host's other atoms, these have drawn together: Si–N from 3.23 to 2.04 Å."}}, {"method": "HSE06", "charge": 1, "stable_for_fermi_levels_eV": null, "net_spin_μB": 1, "structure": "One C lies on a 3-fold site of N, with 3 Si at 1.84 to 1.86 Å. One C lies on a 3-fold site of N, with 3 Si at 1.82 to 1.88 Å. Those two atoms are 2.68 Å apart. Its largest moments, in μB, are 0.63 on C and 0.17 on C.", "energy_eV": {"HSE06": 273.083}, "of_which_Kumagai_Oba_correction_eV": 0.267}, {"method": "HSE06", "charge": 0, "stable_for_fermi_levels_eV": [0.61, 2.49], "net_spin_μB": 2, "structure": "One C lies on a 3-fold site of N, with 3 Si at 1.80 to 1.81 Å. One C lies on a 3-fold site of N, with 3 Si at 1.81 to 1.82 Å. Those two atoms are 2.88 Å apart. Its largest moments, in μB, are 0.83 on C and 0.79 on C.", "energy_eV": {"HSE06": 273.456}, "of_which_Kumagai_Oba_correction_eV": 0, "nearest_atoms": ["C -0.33 -1.40 -0.01", "C 0.33 1.40 0.01", "Si 0.70 -2.66 -0.78", "Si -0.65 -1.52 1.77", "Si 0.69 1.23 1.77", "Si -0.71 0.17 -0.83", "Si 0.73 2.98 -0.78"], "next_state_found": {"method": "HSE06", "higher_by_eV": {"HSE06": 0.04}, "net_spin_μB": 2, "structure": "One C lies on a 3-fold site of N, with 3 Si at 1.80 to 1.81 Å. One C lies on a 3-fold site of N, with 3 Si at 1.79 to 1.81 Å. Those two atoms are 2.94 Å apart. Its largest moments, in μB, are 0.80 on C and 0.79 on C."}}, {"method": "HSE06", "charge": -1, "stable_for_fermi_levels_eV": [2.49, 3.69], "net_spin_μB": 1, "structure": "One C lies on a 3-fold site of N, with 3 Si at 1.78 to 1.80 Å. One C lies on a 3-fold site of N, with 3 Si at 1.75 to 1.76 Å. Those two atoms are 2.82 Å apart. Its largest moments, in μB, are 0.64 on C and 0.19 on C.", "energy_eV": {"HSE06": 275.942}, "of_which_Kumagai_Oba_correction_eV": 0.257, "nearest_atoms": ["C -0.35 -1.37 0.00", "C 0.35 1.37 0.00", "Si 0.65 1.22 1.72", "Si -0.72 0.22 -0.78", "Si 0.71 2.92 -0.75", "Si 0.65 -2.63 -0.76", "Si -0.67 -1.50 1.76"], "next_state_found": {"method": "HSE06", "higher_by_eV": {"HSE06": 0.12}, "net_spin_μB": 1, "structure": "One C lies on a 3-fold site of N, with 3 Si at 1.74 to 1.75 Å. One C lies on a 3-fold site of N, with 3 Si at 1.79 to 1.81 Å. Those two atoms are 2.92 Å apart. Its largest moments, in μB, are 0.70 on C and 0.12 on C."}}, {"method": "HSE06", "charge": -2, "stable_for_fermi_levels_eV": [3.69, 6.61], "net_spin_μB": 0, "structure": "One C lies on a 3-fold site of N, with 3 Si at 1.73 to 1.76 Å. One C lies on a 3-fold site of N, with 3 Si at 1.73 to 1.77 Å. Those two atoms are 2.96 Å apart.", "energy_eV": {"HSE06": 279.635}, "of_which_Kumagai_Oba_correction_eV": 1.046, "nearest_atoms": ["C -0.45 1.41 0.01", "C 0.45 -1.41 -0.01", "Si -0.65 -2.56 -0.70", "Si -0.75 2.96 -0.71", "Si -0.72 1.26 1.71", "Si 0.64 -1.47 1.72", "Si 0.62 0.20 -0.71"]}, {"method": "HSE06", "charge": -3, "stable_for_fermi_levels_eV": null, "net_spin_μB": 1, "structure": "One C lies on a 3-fold site of N, with 3 Si at 1.72 to 1.76 Å. One C lies on a 3-fold site of N, with 3 Si at 1.73 to 1.77 Å. Those two atoms are 2.96 Å apart. Its largest moments, in μB, are 0.27 on Si and 0.23 on Si.", "energy_eV": {"HSE06": 287.412}, "of_which_Kumagai_Oba_correction_eV": 2.218}], "search": {"charges_tried": [-4, -3, -2, -1, 0, 1, 2, 3, 4], "r2SCAN_relaxations_in_the_small_cell": 488, "r2SCAN_relaxations_in_the_main_cell": 43, "HSE06_relaxations": 28}, "host_crystal": {"lattice": "relaxed in r²SCAN", "primitive_cell_Å": ["0.0000 0.0000 4.8561", "4.4422 2.7507 0.0000", "-4.4422 2.7507 0.0000"], "atoms_Å": ["Si -2.8714 3.5795 4.8557", "Si 2.8714 1.9219 2.4276", "Si 2.8714 3.5795 4.8557", "Si -2.8714 1.9219 2.4276", "O 0.0000 1.1598 0.2482", "O 0.0000 4.3416 2.6763", "N -2.5025 3.4336 3.1812", "N 2.5025 2.0679 0.7531", "N 2.5025 3.4336 3.1812", "N -2.5025 2.0679 0.7531"], "static_permittivity_in_r2SCAN_xx_yy_zz": [5.3, 6.1, 6.4], "supercells": {"small": {"atoms": 80, "nearest_image_Å": 10.4}, "main": {"atoms": 160, "nearest_image_Å": 13.5, "matrix": [[-2, 2, 1], [-2, -2, -1], [0, -2, 1]], "k_point": [0.23, 0.27, -0.25]}, "large": {"atoms": 320, "nearest_image_Å": 17.2}}}, "run_times": ["search of many r²SCAN relaxations, four at a time, in the small cell, 10 runs (80 atoms): 435 to 1,276 s each on 16 vCPUs (AMD EPYC).", "r²SCAN relaxation, in the main cell, 45 runs: 28 to 219 s each on 8 vCPUs (AMD EPYC).", "HSE06 band edges, in the primitive cell (10 atoms): 25 s on 32 vCPUs (AMD EPYC).", "r²SCAN band edges, in the primitive cell, 2 runs (10 atoms): 5 to 22 s each on 32 vCPUs (AMD EPYC).", "HSE06 relaxation, in the main cell, 29 runs: 5 to 19 s each on one H100.", "r²SCAN relaxation, in the large cell, 6 runs: 4 to 9 s each on one H100.", "PBE0 relaxation, in the main cell, 6 runs: 5 to 9 s each on one H100.", "PBE0 band edges, in the primitive cell (10 atoms): 18 s on 32 vCPUs (AMD EPYC)."]}